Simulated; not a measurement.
{"formula": "Mg13Ag3", "space_group": "P-6m2", "property": "electric field gradients and quadrupole couplings", "method": {"name": "r²SCAN", "program": "dft", "known_error": "In our tests on 74 crystals, 83 quadrupole couplings of various elements lay typically 10% from the measured ones, and within 25% four times in five, though small ones can be far off."}, "caution": "Some of these results are doubtful; see the notes after them.", "structure": {"cell": {"a": 6.194, "c": 9.843}, "sites": [["Mg", "1a", 0, 0, 0], ["Mg", "3j", 0.497, 0.503, 0], ["Mg", "3k", 0.4945, 0.5055, 0.5], ["Mg", "6n", 0.8362, 0.1638, 0.2564], ["Ag", "1b", 0, 0, 0.5], ["Ag", "2h", "1/3", "2/3", 0.2483]], "relaxed_in": "r²SCAN", "starting_structure": "a calculated one from the Alexandria database"}, "values": {"sites": null}, "ground_state": {"method": "r²SCAN", "program": "dft", "energy_above_hull_meV_per_atom": 29, "magnetic_order": "none"}, "notes_on_the_results": {"notes": ["The gradients are for atoms at rest. Vzz is the tensor's principal value of largest size, in 10²¹ V/m², and η its asymmetry. C_Q is the size of eQVzz/h, for ²⁵Mg, which has spin 5/2 and Q = +199 mb (Stone, IAEA, INDC(NDS)-0833, 2021). A site's number counts its element's sites in the structure's order. None is given as a value, since a gradient at Mg didn't settle.", "At Mg1, Vzz = −0.189 along c and η = 0.01, so ²⁵Mg has C_Q = 0.908 MHz and its highest NQR line at 0.272 MHz.", "The gradient at Mg2 didn't settle, since its Vzz of about +0.12 changes by 0.06 on a coarser mesh of k-points.", "The gradient at Mg3 didn't settle, since its Vzz of about +0.10 changes by 0.04 on a coarser mesh of k-points.", "The gradient at Mg4 didn't settle, since its Vzz of about +0.16 changes by 0.05 on a coarser mesh of k-points.", "Vzz at other sites: Ag1 −0.02 (with η = 0.90, so of unsure sign), Ag2 −0.92. Vzz at Ag1 is unsure, since it changes much with the k-points.", "At another element's site that isn't called unsure, a coarser mesh of k-points may change the gradient by up to a quarter, or by 0.04 × 10²¹ V/m² where it is small.", "The remaining notes are on the crystal's structure and ground state.", "The crystal's relaxation began in space group Amm2 with 16 atoms in the primitive cell, and ended within 0.03 Å of the higher symmetry of space group P-6m2."]}, "run_times": {"this_property": ["r²SCAN single point with electric field gradients, 2 runs (16 atoms): 17 s (320 k-points) and 26 s (648 k-points) on 16 vCPUs (AMD EPYC)."]}}